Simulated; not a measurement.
{"formula": "Rb2UO2S2", "space_group": "C2/m", "property": "band gap", "method": {"name": "HSE06, without phonons or spin–orbit coupling, but for the values that name the coupling", "program": "dft", "known_error": "In our three tests on gaps that end in an empty f level, HSE06 without spin–orbit coupling lay 0 to 1.1 eV above the measured optical gap."}, "notes": ["The change that spin–orbit coupling makes to the gap is from HSE06 made self-consistent with it.", "Coordinates of k are in the reciprocal axes of the conventional cell."], "structure": {"cell": {"a": 12.857, "b": 4.084, "c": 7.525, "beta": 119.93}, "sites": [["Rb", "4i", 0.1761, 0, 0.6936], ["U", "2a", 0, 0, 0], ["O", "4i", 0.1575, 0, 0.0668], ["S", "4i", 0.456, 0, 0.7323]], "relaxed_in": "r²SCAN+rVV10", "starting_structure": "a guess, made by putting other elements into another crystal's structure, and relaxing or resizing it with learned potentials"}, "values": {"band_gap_eV": 2.71, "gap_type": "indirect", "valence_top_at": "zone-boundary point k = (0, 0, 0.5)", "conduction_bottom_at": "zone-boundary point k = (0.5, 0.5, −0.5)", "least_direct_gap_eV": 2.76, "least_direct_gap_at": "zone-boundary point k = (0.5, 0.5, 0)", "band_gap_with_spin_orbit_eV": 2.4, "gap_type_with_spin_orbit": "indirect, but nearly direct", "least_direct_gap_with_spin_orbit_eV": 2.42}, "ground_state": {"method": "r²SCAN+rVV10", "program": "dft", "energy_above_hull_meV_per_atom": 0, "band_gap_eV": 1.71, "band_gap_with_spin_orbit_eV": 1.36, "magnetic_order": "none"}, "run_times": {"this_property": ["HSE06 single point with band energies, 2 runs (7 atoms): 60 s (30 k-points, bands at 3 k-points) and 1.9 min (54 k-points, bands at 7 k-points) on 16 vCPUs (Intel Xeon).", "HSE06+SOC single point with band energies (7 atoms, 30 k-points, bands at 3 k-points): 1.8 min on 16 vCPUs (Intel Xeon).", "Together these used 76 vCPU-minutes."]}}